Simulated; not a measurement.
{"series": "CH3C(O)CHC(CH2)O* + O* → CH2C(O)CHC(CH2)O* + OH*, on the clean faces of conductors", "what_changes": "the face", "about": "These values are gathered from the members' own records, and the series may have further members that aren't given here. A pair of members is compared in the methods that have both. The methods disagree on it if two put it in opposite orders, each by more than any stated margin, and it's otherwise too close to tell if one is within that margin. Signs are counted likewise. A percentage is null where the mean size is within the margin. Agreement between methods doesn't show that they're right.", "quantities": [{"quantity": "the reaction's energy, in eV", "methods_and_checks": ["Plane-wave PAW DFT. rev-vdW-DF2 made the structures and vibrations, from starts that learned potentials proposed, and r²SCAN+rVV10, optB88-vdW and RPBE are single points on those structures. optB88-vdW is close kin to rev-vdW-DF2, so their agreement shows little, and RPBE has no dispersion, so it binds large fragments too weakly. A star marks what is adsorbed. Each fragment is alone in its cell on a clean face, where a film that grows is crowded and rough. Energies are electronic, with no zero-point energy unless they say so. Against 9 binding energies of H, O and small molecules on Ru, Rh and Ir, derived from measurements, the mean absolute error was 0.33 eV (29% of the mean size) in rev-vdW-DF2, 0.49 (43%) in r²SCAN+rVV10, 0.33 (29%) in optB88-vdW and 0.29 (25%) in RPBE. In rev-vdW-DF2, all of them were too strong. RPBE's error is mostly that of NH₃ and two alkanes, which it binds too weakly or not at all. In rev-vdW-DF2, 7 differences between them of over 0.2 eV (0.61 on average) were 25% off, and 100% had the right sign. So rev-vdW-DF2 missed our pass mark (0.2 eV and 25%, with differences under 50% off and 85% right in sign). Trends between faces are barely tested. No measured case had a halogen, a precursor or a large ligand, or was on Mo or a compound."], "members": [{"member": "Co(0001)", "rev-vdW-DF2": 0.18, "r²SCAN+rVV10": -0.16, "optB88-vdW": 0.27, "RPBE": 0.38}, {"member": "Ir(100)", "rev-vdW-DF2": -0.51, "r²SCAN+rVV10": -0.64, "optB88-vdW": -0.47, "RPBE": -0.43}, {"member": "Mo(111)", "rev-vdW-DF2": 0.25, "r²SCAN+rVV10": 0.19, "optB88-vdW": 0.31, "RPBE": 0.05}, {"member": "Mo(321)", "rev-vdW-DF2": 0.41, "r²SCAN+rVV10": 0.4, "optB88-vdW": 0.42, "RPBE": 0.47}, {"member": "Ni(111)", "rev-vdW-DF2": 0.19, "r²SCAN+rVV10": 0.02, "optB88-vdW": 0.25, "RPBE": 0.43}, {"member": "Pt(111)", "rev-vdW-DF2": -0.05, "r²SCAN+rVV10": -0.12, "optB88-vdW": 0.0, "RPBE": 0.23}, {"member": "Rh(100)", "rev-vdW-DF2": -0.47, "r²SCAN+rVV10": -0.54, "optB88-vdW": -0.46, "RPBE": -0.46}, {"member": "Rh(111)", "rev-vdW-DF2": -0.11, "r²SCAN+rVV10": -0.23, "optB88-vdW": -0.04, "RPBE": 0.18}, {"member": "Rh(211)", "rev-vdW-DF2": -0.35, "r²SCAN+rVV10": -0.51, "optB88-vdW": -0.33, "RPBE": 0.04}, {"member": "Ru(0001)", "rev-vdW-DF2": 0.13, "r²SCAN+rVV10": 0.16, "optB88-vdW": 0.17, "RPBE": 0.2}, {"member": "Ru(10-11)", "rev-vdW-DF2": 0.09, "r²SCAN+rVV10": -0.04, "optB88-vdW": 0.13, "RPBE": 0.31}, {"member": "Ru(10-15)", "rev-vdW-DF2": -0.3, "r²SCAN+rVV10": -0.35, "optB88-vdW": -0.23, "RPBE": -0.11}], "agreement": {"margin": 0.05, "all methods but RPBE": {"on_each_member's_sign": {"agree": 7, "disagree": 1, "too_close_to_tell": 4}, "on_each_pair's_order": {"agree": 54, "disagree": 3, "too_close_to_tell": 9}}, "all methods": {"on_each_member's_sign": {"agree": 5, "disagree": 3, "too_close_to_tell": 4}, "on_each_pair's_order": {"agree": 46, "disagree": 11, "too_close_to_tell": 9}}, "r²SCAN+rVV10 against rev-vdW-DF2": {"on_each_member's_sign": {"agree": 8, "disagree": 1, "too_close_to_tell": 3}, "on_each_pair's_order": {"agree": 56, "disagree": 2, "too_close_to_tell": 8}, "mean_difference": -0.107, "mean_absolute_difference_as_percent_of_the_mean_size": 44.1, "mean_absolute_difference_in_changes_between_members_as_percent_of_their_mean_size": 29.0}, "optB88-vdW against rev-vdW-DF2": {"on_each_member's_sign": {"agree": 10, "disagree": 0, "too_close_to_tell": 2}, "on_each_pair's_order": {"agree": 59, "disagree": 0, "too_close_to_tell": 7}, "mean_difference": 0.0467, "mean_absolute_difference_as_percent_of_the_mean_size": 18.4, "mean_absolute_difference_in_changes_between_members_as_percent_of_their_mean_size": 8.2}, "RPBE against rev-vdW-DF2": {"on_each_member's_sign": {"agree": 8, "disagree": 1, "too_close_to_tell": 3}, "on_each_pair's_order": {"agree": 50, "disagree": 6, "too_close_to_tell": 10}, "mean_difference": 0.152, "mean_absolute_difference_as_percent_of_the_mean_size": 73.4, "mean_absolute_difference_in_changes_between_members_as_percent_of_their_mean_size": 50.0}}}, {"quantity": "the barrier, as the rise from the reactants to the highest of them, the top and the products, in eV", "methods_and_checks": ["Plane-wave PAW DFT. rev-vdW-DF2 made the structures and vibrations, from starts that learned potentials proposed, and r²SCAN+rVV10, optB88-vdW and RPBE are single points on those structures. optB88-vdW is close kin to rev-vdW-DF2, so their agreement shows little, and RPBE has no dispersion, so it binds large fragments too weakly. A star marks what is adsorbed. Each fragment is alone in its cell on a clean face, where a film that grows is crowded and rough. Energies are electronic, with no zero-point energy unless they say so. Against 15 barriers of small molecules on Ru, Rh, Ir and NiAl, derived from measurements (three are those of functionals that match molecular beams, one of them RPBE), the mean absolute error was 0.41 eV (46% of the mean size) in rev-vdW-DF2, 0.50 (55%) in r²SCAN+rVV10, 0.35 (39%) in optB88-vdW and 0.16 (18%) in RPBE. On average rev-vdW-DF2 put the 7 from the gas 0.56 eV (77%) too low, the 5 splittings on the surface 0.29 eV (31%) too low and the 3 recombinations 0.28 eV (22%) too high. In rev-vdW-DF2, 29 differences between them of over 0.2 eV (0.87 on average) were 58% off, and 86% had the right sign. So rev-vdW-DF2 missed our pass mark (0.2 eV and 25%, with differences under 50% off and 85% right in sign). RPBE met it. Trends between faces are barely tested. No measured case had a halogen, a precursor or a large ligand, or was on Mo or a silicide."], "members": [{"member": "Co(0001)", "rev-vdW-DF2": 1.02, "r²SCAN+rVV10": 0.99, "optB88-vdW": 0.99, "RPBE": 0.94}, {"member": "Ir(100)", "rev-vdW-DF2": 0.89, "r²SCAN+rVV10": 0.98, "optB88-vdW": 0.87, "RPBE": 0.77}, {"member": "Mo(111)", "rev-vdW-DF2": 0.7, "r²SCAN+rVV10": 0.7, "optB88-vdW": 0.74, "RPBE": 0.65}, {"member": "Mo(321)", "rev-vdW-DF2": 1.44, "r²SCAN+rVV10": 1.49, "optB88-vdW": 1.44, "RPBE": 1.49}, {"member": "Ni(111)", "rev-vdW-DF2": 0.99, "r²SCAN+rVV10": 0.97, "optB88-vdW": 0.96, "RPBE": 0.94}, {"member": "Pt(111)", "rev-vdW-DF2": 0.96, "r²SCAN+rVV10": 1.0, "optB88-vdW": 1.0, "RPBE": 1.2}, {"member": "Rh(100)", "rev-vdW-DF2": 0.89, "r²SCAN+rVV10": 1.01, "optB88-vdW": 0.86, "RPBE": 0.7}, {"member": "Rh(111)", "rev-vdW-DF2": 0.85, "r²SCAN+rVV10": 0.89, "optB88-vdW": 0.88, "RPBE": 0.98}, {"member": "Rh(211)", "rev-vdW-DF2": 0.93, "r²SCAN+rVV10": 0.95, "optB88-vdW": 0.93, "RPBE": 1.05}, {"member": "Ru(0001)", "rev-vdW-DF2": 1.19, "r²SCAN+rVV10": 1.38, "optB88-vdW": 1.18, "RPBE": 1.1}, {"member": "Ru(10-11)", "rev-vdW-DF2": 1.03, "r²SCAN+rVV10": 1.01, "optB88-vdW": 1.15, "RPBE": 1.28}, {"member": "Ru(10-15)", "rev-vdW-DF2": 1.33, "r²SCAN+rVV10": 1.37, "optB88-vdW": 1.46, "RPBE": 1.66}], "agreement": {"margin": 0.05, "all methods but RPBE": {"on_each_member's_sign": {"agree": 12, "disagree": 0}, "on_each_pair's_order": {"agree": 40, "disagree": 1, "too_close_to_tell": 25}}, "all methods": {"on_each_member's_sign": {"agree": 12, "disagree": 0}, "on_each_pair's_order": {"agree": 35, "disagree": 9, "too_close_to_tell": 22}}, "r²SCAN+rVV10 against rev-vdW-DF2": {"on_each_member's_sign": {"agree": 12, "disagree": 0}, "on_each_pair's_order": {"agree": 43, "disagree": 0, "too_close_to_tell": 23}, "mean_difference": 0.0433, "mean_absolute_difference_as_percent_of_the_mean_size": 5.4, "mean_absolute_difference_in_changes_between_members_as_percent_of_their_mean_size": 30.6}, "optB88-vdW against rev-vdW-DF2": {"on_each_member's_sign": {"agree": 12, "disagree": 0}, "on_each_pair's_order": {"agree": 51, "disagree": 0, "too_close_to_tell": 15}, "mean_difference": 0.02, "mean_absolute_difference_as_percent_of_the_mean_size": 3.9, "mean_absolute_difference_in_changes_between_members_as_percent_of_their_mean_size": 25.8}, "RPBE against rev-vdW-DF2": {"on_each_member's_sign": {"agree": 12, "disagree": 0}, "on_each_pair's_order": {"agree": 46, "disagree": 6, "too_close_to_tell": 14}, "mean_difference": 0.045, "mean_absolute_difference_as_percent_of_the_mean_size": 13.9, "mean_absolute_difference_in_changes_between_members_as_percent_of_their_mean_size": 83.7}}}]}